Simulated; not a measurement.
{"formula": "Ca2SnSb4", "space_group": "P-4m2", "property": "Bader charges", "method": {"name": "r²SCAN+rVV10, with Bader's analysis of the density", "program": "our DFT code", "known_error": "In our tests on over 100 crystals, our DFT code's and VASP's mean charges of an element differed by 0.01 e in the median, and by about 0.3 e at most, in perchlorates, where our DFT code's match a calculation with all the electrons."}, "notes": ["Sites are numbered by element in the order of the structure's list, and are given only where an element's atoms differ by 0.05 e or more.", "A Bader charge is not an oxidation state: in a salt it's usually smaller, and in an alloy it also counts how the atoms share the space.", "Our own script averages the atoms' charges, and gives any maximum of the density on a bond between two like atoms of a non-metal or metalloid to those atoms.", "Electrons between the atoms, as in an electride, count as an atom's unless the density has a maximum there.", "The values leave out spin–orbit coupling."], "values": {"mean_charges_e": {"Ca": 1.4, "Sn": 0.23, "Sb": -0.76}, "charges_of_unlike_sites_e": {"Sb1": -0.6, "Sb2": -0.6, "Sb3": -0.91}, "mean_basin_volumes_Å3": {"Ca": 15.0, "Sn": 29.6, "Sb": 37.4}}, "structure": {"cell": {"a": 4.324, "c": 11.179}, "sites": [["Ca", "2g", 0, 0.5, 0.2752], ["Sn", "1a", 0, 0, 0], ["Sb", "1c", 0.5, 0.5, 0.5], ["Sb", "1d", 0, 0, 0.5], ["Sb", "2g", 0, 0.5, 0.8317]], "relaxed_in": "r²SCAN+rVV10", "starting_structure": "a calculated one from the Alexandria database"}, "ground_state": {"method": "r²SCAN+rVV10", "program": "our DFT code", "energy_above_hull_meV_per_atom": 53, "magnetic_order": "none"}, "run_times": {"this_property": ["Our DFT code, r²SCAN+rVV10 single point with Bader charges (7 atoms, 384 k-points): 39 s on 4 vCPUs (Intel Xeon)."]}}